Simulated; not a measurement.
{"formula": "LaMnAs2", "space_group": "I4/mmm", "property": "magnetic ground state among collinear orders", "method": {"name": "r²SCAN", "program": "dft", "known_error": "On metals of V to Ni other than oxides and halides in our tests, it told rightly whether a magnet has a net moment or is an antiferromagnet in 82 of 96, made strong magnets' net moments 14% too large on average, and gave moments to 13 of 22 that have no magnetic order. Its competing phases and elements may have used any of our builds. Put on one zero, their energies agreed within 0.13 meV per atom in nine of ten, but about one magnetic run in fifty ended in another state."}, "notes": ["The moments are spins alone, and a site's is that within a sphere whose radius is about 0.4 of its atom's shortest bond.", "Plain r²SCAN's moments in the antiferromagnetic metals that we tested were about right where the measured ones are large, but 1 to 2 μB too high where those are about 2 μB or less. Plain r²SCAN also gives moments, small or large, to many metals that have no magnetic order."], "caution": "Some of these results are doubtful; see the notes after them.", "structure": {"cell": {"a": 4.123, "c": 20.979}, "sites": [["La", "4e", 0, 0, 0.1059], ["Mn", "4d", 0, 0.5, 0.25], ["As", "4c", 0, 0.5, 0], ["As", "4e", 0, 0, 0.3229]], "relaxed_in": "r²SCAN", "starting_structure": "a calculated one from the Alexandria database"}, "values": {"magnetic_order": "antiferromagnetic", "kind_of_order_is_decided_in_this_method": true, "net_moment_μB_per_formula_unit": 0.0, "site_moments_μB": {"Mn": [3.82, -3.82]}, "list_of_orders": [{"order": "spins opposed in half of the Mn–Mn pairs at 2.88 Å and none at 10.71 Å", "energy_meV_per_magnetic_atom": -35}, {"order": "spins opposed in 1/4 of the Mn–Mn pairs at 2.88 Å and all at 10.71 Å", "energy_meV_per_magnetic_atom": -31}, {"order": "spins opposed in 1/4 of the Mn–Mn pairs at 2.88 Å and none at 10.71 Å", "energy_meV_per_magnetic_atom": -30}, {"order": "spins opposed in half of the Mn–Mn pairs at 2.88 Å and half at 10.71 Å", "energy_meV_per_magnetic_atom": -29}, {"order": "parallel spins", "energy_meV_per_magnetic_atom": 0}, {"order": "spins opposed in all of the Mn–Mn pairs at 2.88 Å and all at 10.71 Å", "energy_meV_per_magnetic_atom": 2.5}, {"order": "the ground state's order (spins opposed in all of the Mn–Mn pairs at 2.88 Å and none at 10.71 Å)", "energy_meV_per_magnetic_atom": 4.2}]}, "ground_state": {"method": "r²SCAN", "program": "dft", "energy_above_hull_meV_per_atom": 86}, "notes_on_the_results": {"notes": ["By their coarse meshes of k-points, the list's energies can be several meV off.", "Spins are opposed in all of the Mn–Mn pairs at 2.92 Å and in none at 4.12 Å. The spins form alternating (100) layers, 2.1 Å apart.", "This is the lowest state found from 11 collinear starts. The list's distances and energies, per Mn, are from rougher runs with fewer k-points, on the structure relaxed from parallel spins. With the two compared states relaxed and with the full k-points, this state lies 70 meV per Mn below parallel spins. The order that is lowest in the list ends 8.9 meV per Mn above this one. The list leaves out further states, from −18.3 up.", "By our own fit to the orders' energies, the couplings compete. So a non-collinear order, which this search leaves out, may be lower.", "This order ends lower than in the list, after a relaxation that strains the crystal by up to 2.1% and shifts atoms by up to 0.11 Å."]}}